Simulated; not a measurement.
{"formula": "NaCmPo2", "space_group": "R-3m", "property": "magnetic ground state among collinear orders", "method": {"name": "r²SCAN+rVV10", "program": "dft", "known_error": "On compounds of Ce, Yb and the actinides in our tests, it told rightly whether a magnet has a net moment or is an antiferromagnet in 29 of 41, and gave moments to 30 of 43 that have no magnetic order."}, "notes": ["The moments are spins alone, and a site's is that within a sphere whose radius is about 0.4 of its atom's shortest bond.", "The values with spin–orbit coupling rest on a further run, with no atom moved and the spins started along c. All the others leave it out.", "Nearly all the compounds of Cm and Po from which the hull is built are copies of like elements' compounds, so a missing competing phase is likelier than usual.", "The ground state's two gaps alone don't show whether spin–orbit coupling has inverted the bands.", "Without spin–orbit coupling, the gap in r²SCAN+rVV10 of a compound of Pb, Bi or Po can be far wider than the real one, as it is in PbTe and Bi₂Te₃.", "With spin–orbit coupling a gap in r²SCAN+rVV10 is usually too narrow, unless the bands are inverted, so it needn't be nearer the real one than the gap without.", "The nearest spins form triangles, whose three spins can't all be opposed. So a non-collinear order, which this search leaves out, may be lower."], "caution": "Some of these results are doubtful; see the notes after them.", "values": {"magnetic_order": "antiferromagnetic", "kind_of_order_is_decided_in_this_method": true, "net_moment_μB_per_formula_unit": 0.0, "site_moments_μB": {"Cm": [6.88, -6.88]}, "with_spin_orbit": {"sizes_of_spin_moments_μB": {"Cm": 6.72}}, "without_it_on_the_same_k_points": {"sizes_of_spin_moments_μB": {"Cm": 6.88}}, "list_of_orders": [{"order": "the ground state's order (spins opposed in 2/3 of the Cm–Cm pairs at 4.57 Å and 2/3 at 8.06 Å)", "energy_meV_per_magnetic_atom": -4.9}, {"order": "spins opposed in 2/3 of the Cm–Cm pairs at 4.57 Å and 1/3 at 8.06 Å", "energy_meV_per_magnetic_atom": -3.9}, {"order": "spins opposed in none of the Cm–Cm pairs at 4.57 Å and all at 8.06 Å", "energy_meV_per_magnetic_atom": -0.7}, {"order": "parallel spins", "energy_meV_per_magnetic_atom": 0}]}, "structure": {"cell": {"a": 4.569, "c": 22.848}, "sites": [["Na", "3a", 0, 0, 0], ["Cm", "3b", 0, 0, 0.5], ["Po", "6c", 0, 0, 0.2474]], "relaxed_in": "r²SCAN+rVV10", "starting_structure": "a guess, made by putting other elements into another crystal's structure, with its cell estimated from like compounds, by learned potentials and a fit to DFT's volumes"}, "ground_state": {"method": "r²SCAN+rVV10", "program": "dft", "energy_above_hull_meV_per_atom": 0}, "notes_on_the_results": {"notes": ["By their coarse meshes of k-points, the list's energies can be several meV off.", "Spins are opposed in 2/3 of the Cm–Cm pairs at 4.57 Å. The spins form alternating (012) layers, 3.7 Å apart.", "This is the lowest state found from four collinear starts. The list's distances and energies, per Cm, are from rougher runs with fewer k-points, on the structure relaxed from parallel spins. With the full k-points, and relaxed only where that promised a gain, this state lies 3.7 meV per Cm below parallel spins. Relaxing this order promised next to no gain, so its structure is the one to which the parallel start relaxed."]}}